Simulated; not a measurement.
{"formula": "Mg2AsI", "space_group": "R-3m", "property": "refractive index and optical absorption", "method": {"name": "r²SCAN+rVV10 by independent particles, moved to HSE06's gap, without excitons, local fields, phonons or spin–orbit coupling", "program": "dft", "known_error": "In our tests on 54 crystals with direct gaps over 1.2 eV, it missed the refractive index measured below the gap by 3% on average, while Abbe numbers were about a quarter too high, and absorption near the edge was often only half the measured."}, "notes": ["If p, d or f levels of I form a band edge, spin–orbit coupling mixes them, which can brighten a weak or forbidden transition, though not one that parity forbids, and can shrink the spread between polarisations.", "The onsets share the error of HSE06's gap. In our tests on 150 semiconductors to which it gave 1 to 4 eV, HSE06 missed the measured gap by 0.3 eV on average, and was up to about 1 eV too narrow in ionic ones.", "Coordinates of k are in the reciprocal axes of the conventional cell."], "caution": "Some of these results are doubtful; see the notes after them.", "values": {"refractive_index_at_long_wavelengths": 2.64, "electronic_permittivity": 6.96, "refractive_index_at_589_nm": 2.93, "refractive_index_at_589_nm_by_polarisation": {"across c": 2.94, "along c": 2.92}, "birefringence_at_long_wavelengths": 0.011, "birefringence_at_589_nm": 0.02, "abbe_number": null, "onset_of_direct_absorption_at_1_per_μm_eV": 2.07, "onset_above_band_gap_eV": 0.85, "onset_of_direct_absorption_at_10_per_μm_eV": 3.2, "direct_absorption_at_589_nm_per_μm": 1.1, "efficiency_of_an_ideal_solar_cell_0.5_μm_thick_by_direct_absorption_percent": 10.8}, "structure": {"cell": {"a": 4.076, "c": 20.617}, "sites": [["Mg", "6c", 0, 0, 0.2744], ["As", "3a", 0, 0, 0], ["I", "3b", 0, 0, 0.5]], "relaxed_in": "r²SCAN+rVV10", "starting_structure": "a calculated one from the Alexandria database"}, "ground_state": {"method": "r²SCAN+rVV10", "program": "dft", "energy_above_hull_meV_per_atom": 68, "magnetic_order": "none"}, "notes_on_the_results": {"notes": ["Every transition is moved up by 0.18 eV, which makes the least direct gap 1.95 eV, as in HSE06. The band gap in HSE06 is 1.22 eV, and without phonons nothing is absorbed between the two.", "The transition across r²SCAN+rVV10's least direct gap, at the zone-boundary point k = (0, 0.5, 1), is weak: its Kane energy 2|p|²/m is 0.81 eV, as a mean over polarisations (0.63 across c and 1.2 along c). The first transition at that point whose mean Kane energy is 1 eV or more lies 1.74 eV higher.", "Some polarisation reaches 1 per μm at 2.01 eV, and at 2.15 eV all of them do, a spread of 0.14 eV. By axis, it is first reached at 2.15 eV across c and 2.01 eV along c.", "Up to 9 eV, the mean ε₂, smoothed by 0.1 eV, has peaks of 15 at 4.7 eV and 10 at 6.1 eV.", "Light of 589 nm lies above the direct gap, so the index there is the real part of a complex one, which we haven't tested and which can change fast with the wavelength. The mean index rises by 0.1952 from 656 to 486 nm, for an Abbe number of 9.9, which doesn't count, since the crystal absorbs at or near those wavelengths.", "Sunlight (AM1.5G) offers 38.8 mA/cm² above the band gap of 1.22 eV, of which a film 500 nm thick on a mirror, with no reflection at its front, absorbs 13.0 by direct transitions. With only the radiative loss of a perfect absorber with that gap, a film's efficiency would be 10.8%. With so indirect a gap a real film also absorbs with a phonon's help, as silicon does, and could be far more efficient.", "Spin–orbit coupling, which is left out, narrows the least direct gap by 0.06 eV, and may move the onsets by as much.", "The remaining notes are on the crystal's structure and ground state.", "At its size, the gap in r²SCAN+rVV10 is typically 20 to 40% too narrow, by our tests, and can be under half the real one."]}, "run_times": {"this_property": ["HSE06 single point with band energies (4 atoms, 196 k-points, bands at 1 k-point): 12 s on 16 vCPUs (Intel Xeon).", "r²SCAN+rVV10 single point with independent-particle optics (4 atoms, 196 k-points, 45 bands, k·p interpolation between the k-points): 16 s on 4 vCPUs (Intel Xeon).", "r²SCAN+rVV10 single point with independent-particle optics (4 atoms, 196 k-points, 1 k-point for the optics, 8 empty bands): 10 s on 4 vCPUs (Intel Xeon).", "Together these used 4.9 vCPU-minutes."]}}